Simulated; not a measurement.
{"formula": "HoNbO4", "space_group": "C2/c", "property": "refractive index and optical absorption", "method": {"name": "r²SCAN by independent particles, moved to HSE06's gap, without excitons, local fields, phonons or spin–orbit coupling", "program": "our DFT code"}, "notes": ["The 4f electrons of Ho are held in the core, so every transition from or to them is missing, and the real crystal can absorb light below these onsets.", "The onsets share the error of HSE06's gap. In our tests on 35 oxides of early transition metals to which it gave over 4 eV, HSE06's gap was always wider than the measured one, mostly an edge of absorption, by 1.0 eV on average.", "Coordinates of k are in the reciprocal axes of the conventional cell.", "The remaining notes are on the crystal's structure and ground state.", "Ho is calculated as trivalent, with its 4f electrons held in the core, so their moment and levels are left out. Its PAW file is pslibrary's, regenerated with an added f projector that was set by agreement with VASP.", "The gap in r²SCAN is usually too narrow, but the 4f levels that are left out, above all Pr's and Tb's, can really lie inside a wide gap, and make the real one narrower still."], "values": {"refractive_index_at_long_wavelengths": 2.1, "electronic_permittivity": 4.42, "refractive_index_at_589_nm": 2.15, "refractive_index_at_589_nm_by_polarisation": {"along b": 2.09, "nearly perpendicular to the bc plane": 2.13, "at 8° from c": 2.21}, "birefringence_at_long_wavelengths": 0.112, "birefringence_at_589_nm": 0.122, "abbe_number": 37, "onset_of_direct_absorption_at_1_per_μm_eV": 5.4, "onset_above_band_gap_eV": 0.16, "onset_of_direct_absorption_at_10_per_μm_eV": 5.68, "direct_absorption_at_589_nm_per_μm": 0, "efficiency_of_an_ideal_solar_cell_0.5_μm_thick_by_direct_absorption_percent": 0.0}, "structure": {"cell": {"a": 7.057, "b": 10.915, "c": 5.078, "beta": 131.96}, "sites": [["Ho", "4e", 0, 0.1283, 0.25], ["Nb", "4e", 0, 0.6088, 0.25], ["O", "8f", 0.162, 0.2888, 0.662], ["O", "8f", 0.2484, 0.4677, 0.2034]], "relaxed_in": "r²SCAN", "starting_structure": "a calculated one from the Materials Project"}, "measured": ["The measured optical gap is 4.93 eV, from a fit with excitons, not a Tauc plot, at room temperature, by diffuse reflectance, on a powder, taken here to be of the form with space group C2/c (Garg et al., arXiv:2401.13477, 2024). The calculation holds the 4f electrons of Ho in the core, and so leaves out their levels, which may set a measured gap.", "A measured optical gap includes the effect of vibrations, which usually narrow it, by as much as 1 eV in the widest gaps. The exciton's binding lowers it too, and only some calculations include that. It can lie above a calculated one where the gap is indirect or forbidden, or where it is read from a Tauc plot, which depends on the kind of transition that is assumed."], "ground_state": {"method": "r²SCAN", "program": "our DFT code", "energy_above_hull_meV_per_atom": 0, "magnetic_order_without_4f_moments": "none"}, "notes_on_the_results": {"notes": ["Every transition is moved up by 1.07 eV, which makes the least direct gap 5.39 eV, as in HSE06. The band gap in HSE06 is 5.23 eV, and without phonons nothing is absorbed between the two.", "The transition across r²SCAN's least direct gap, at a point near k = (0, 0.86, 0), is weak: its Kane energy 2|p|²/m is 0.56 eV, as a mean over polarisations. The first transition at that point whose mean Kane energy is 1 eV or more lies 1.02 eV higher.", "Some polarisation reaches 1 per μm at 5.39 eV, and at 5.61 eV all of them do, a spread of 0.23 eV. The first polarisation lies nearly perpendicular to the ab plane and the last along b, 90° apart.", "Up to 12 eV, the mean ε₂, smoothed, has peaks of 5.8 at 6.5 eV and 7.3 at 9.6 eV."], "on_the_method": {"known_error": "We have no test with 4f electrons held in the core, and in our tests on 54 other crystals with direct gaps over 1.2 eV, it missed the refractive index measured below the gap by 3% on average."}}, "run_times": {"this_property": ["Our DFT code, HSE06 single point with band energies (12 atoms, 45 k-points, bands at 11 k-points): 2.3 min on 16 vCPUs (Intel Xeon).", "Our DFT code, r²SCAN single point with independent-particle optics, 2 runs (12 atoms, 128 k-points): 12 s (1 k-point for the optics, 41 empty bands) and 3.5 min (54 empty bands) on 4 vCPUs (AMD EPYC).", "Together these used 51 vCPU-minutes."]}}